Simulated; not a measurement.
{"formula": "KHg(CN)2I", "space_group": "Cmcm", "property": "band gap under pressure", "method": {"name": "r²SCAN+rVV10, from cells of slightly less and more volume with the shape and atoms relaxed, at 0 K", "program": "dft", "known_error": "In our tests of r²SCAN on nine mostly stiff crystals without moments, the gap's dE/d ln V was on average 1.0 eV from the measured one and its dE/dP 7 meV per GPa, though a soft crystal's error per GPa can be many times that."}, "notes": ["The slopes leave out spin–orbit coupling, which can change them.", "The remaining notes are on the crystal's structure and ground state.", "The gap in r²SCAN+rVV10 is typically 20 to 30% too narrow, by our tests.", "With spin–orbit coupling a gap in r²SCAN+rVV10 is usually too narrow, so it needn't be nearer the real one than the gap without."], "structure": {"cell": {"a": 4.394, "b": 15.98, "c": 9.542}, "sites": [["K", "4c", 0, 0.2373, 0.25], ["Hg", "4a", 0, 0, 0], ["C", "8f", 0, 0.1231, 0.5563], ["N", "8f", 0, 0.1934, 0.5857], ["I", "4c", 0, 0.553, 0.25]], "relaxed_in": "r²SCAN+rVV10", "starting_structure": "a calculated one from the Materials Project"}, "values": {"gap_slope_with_pressure_meV_per_GPa": -68.3, "gap_slope_with_log_volume_eV": 1.28, "least_direct_gap_slope_with_log_volume_eV": 1.53, "hydrostatic_bulk_modulus_GPa": 18.7}, "ground_state": {"method": "r²SCAN+rVV10", "program": "dft", "energy_above_hull_meV_per_atom": 368, "band_gap_eV": 2.92, "band_gap_with_spin_orbit_eV": 2.65, "magnetic_order": "none"}, "notes_on_the_results": {"notes": ["With 2% less and more volume (steps of 0.02 in ln V), and the shape and atoms relaxed, the pressure changes by +0.40 and −0.35 GPa, which is a bulk modulus of 18.7 GPa. Each 1% of volume changes a by 0.29%, b by 0.38% and c by 0.34%.", "The r²SCAN+rVV10 gap changes by −27 meV when squeezed and by +24 meV when stretched, so dE/d ln V is 1.28 eV and dE/dP is −68.3 meV per GPa.", "The least direct gap changes by −32 meV when squeezed and by +29 meV when stretched, so its dE/d ln V is 1.53 eV and its dE/dP is −81.6 meV per GPa."]}, "run_times": {"this_property": ["r²SCAN+rVV10 relaxation in a fixed cell, 6 runs (14 atoms, 120 k-points): from 10 s (1 step) to 25 s (5 steps) on 16 vCPUs (Intel Xeon), summing to 93 s.", "r²SCAN+rVV10 single point with band energies, 3 runs (14 atoms): from 11 s (48 k-points, bands at 54 k-points) to 11 s (45 k-points, bands at 55 k-points) on 16 vCPUs (Intel Xeon), summing to 33 s.", "Together these used 34 vCPU-minutes."]}}